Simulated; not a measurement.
{"formula": "YbS", "space_group": "Fm-3m", "property": "the optical frequencies, with the atoms that move in each", "method": {"name": "lattice dynamics at Γ, starting from the crystal as relaxed in r²SCAN", "program": "our DFT code", "run_in": "r²SCAN", "as_run": ["Our DFT code calculated the vibrations at Γ by perturbation theory in r²SCAN, for the relaxed crystal."], "in_general": "The harmonic frequencies at the zone centre of the primitive cell are calculated in the ground state's own method and magnetic order, for a metal or an insulator. They leave out the longitudinal shift, anharmonicity and the rest of the zone, so they can't show that a crystal is stable. Against 15 or more crystals' measurements, r²SCAN's and HSE06's highest frequency was typically 2 or 3% off, more if soft. Our DFT code gives the force constants, or VASP the forces on displaced atoms, from which our own scripts take them. The scripts impose the crystal's symmetry and the acoustic sum rule, and find the modes."}, "notes": ["Our DFT code calculated the vibrations at Γ by perturbation theory in r²SCAN, for the relaxed crystal."], "structure": {"cell": {"a": 5.558}, "sites": [["Yb", "4a", 0, 0, 0], ["S", "4b", 0.5, 0.5, 0.5]], "relaxed_in": "r²SCAN", "starting_structure": "a measured one from the Crystallography Open Database"}, "values": {"lowest_optical_vibration_at_Γ_in_cm⁻¹": 226, "highest_vibration_at_Γ_without_the_longitudinal_shift_in_cm⁻¹": 226}, "notes_on_the_results": {"notes": ["Optical vibrations at Γ in cm⁻¹: 226 (×3). Its kinetic energy is 84% S and 16% Yb.", "Each element's frequency in cm⁻¹, if one of its atoms moved in every primitive cell, all in step, with the other atoms held, as a root mean square over sites and directions: Yb 89 and S 208. That leaves out the forces between an atom and its own copies, the nearest 3.9 Å away, so an atom that moved alone could be far faster. The root mean square of all the frequencies at Γ, with the three acoustic ones as zero, is 160 cm⁻¹."]}, "run_times": {"this_calculation": ["Our DFT code, r²SCAN DFPT Γ-point phonons with their ground state (2 atoms, 17×17×17 k-mesh): 23 s on 16 vCPUs (Intel Xeon)."]}}